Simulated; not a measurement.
{"formula": "ErPO4", "space_group": "I4_1/amd", "property": "point defect", "of": {"defect": "Hf on Er's site"}, "method": {"name": "r²SCAN supercell at one k-point, searched from several starting structures in PBEsol, corrected for its size, and set against HSE06's band edges", "program": "VASP 6.6.1, with our DFT code for the band edges and the permittivity, and pydefect 0.10.1 for the correction"}, "notes": ["Charges from +1 to −3 were calculated, in a supercell of 72 atoms whose images lie 9.7 Å apart. There, at one mean-value k-point, away from Γ, VASP relaxed 22 defect structures with PBEsol, and then, with r²SCAN, the best at each charge that the defect held. A relaxation stops, often at its first step in the second functional, once it is predicted to gain under 4 meV more in the first or 8 meV in the second, and that gain is counted. One that runs out of steps may have up to 50 meV left. The size correction (after Kumagai and Oba) uses a static permittivity of 8.0 to 9.2 by axis.", "Aligned by the mean electrostatic potential, HSE06's valence-band top lies 0.82 eV below r²SCAN's, and its conduction-band bottom 0.32 eV above r²SCAN's, whose gap is 6.94 eV with the supercell's settings. The 4f electrons of Er are held in the core, so any band edge, level or trapping that they would bring is left out. Unless it is said below, a deep level stays put while those edges move, so its depth changes by that edge's shift.", "Where Hf has a partly filled d or f shell, its levels are less sure, since r²SCAN misplaces such a shell.", "Spin–orbit coupling is left out, though it is strong in the 5d shell of Hf, so any level or spin that involves that shell is less sure.", "The remaining notes are on the crystal's structure and ground state.", "Er is calculated as trivalent, with its 4f electrons held in the core, so their moment and levels are left out. Its PAW file is pslibrary's, regenerated with an added f projector that was set by agreement with VASP.", "The gap in r²SCAN is usually too narrow, but the 4f levels that are left out, above all Pr's and Tb's, can really lie inside a wide gap, and make the real one narrower still."], "caution": "Some of these results are doubtful; see the notes after them.", "values": {"host_band_gap_eV": 8.09, "stable_charges": null, "transition_levels": [{"charges": "+1/0", "above_valence_band_eV": 6.04, "below_conduction_band_eV": 2.05}, {"charges": "0/-1", "above_valence_band_eV": null, "below_conduction_band_eV": null}, {"charges": "-1/-2", "above_valence_band_eV": null, "below_conduction_band_eV": null}, {"charges": "-2/-3", "above_valence_band_eV": 7.09, "below_conduction_band_eV": 0.99}], "formation_energy_with_fermi_level_at_valence_band_top_eV": {"+1": -3.81, "0": 2.22, "-1": null, "-2": 16.18, "-3": 23.27}, "formation_energy_with_fermi_level_in_mid_gap_eV": 0.23, "growth_for_these_energies": {"favours_the_defect": "most", "chemical_potentials_from_elements_at_0_K_eV": {"Hf": -4.3, "Er": -5.82}, "in_equilibrium_with": ["elemental P", "solid HfO₂ from the Materials Project", "solid Hf₂O(PO₄)₂ from the Materials Project"]}, "unpaired_electrons_outside_4f_shells": {"+1": 0, "0": 1, "-1": 0, "-2": 1, "-3": 0}, "capture_of_a_carrier": {"charge_before": 0, "captures": "hole", "zero_phonon_line_eV": 6.04, "relaxation_energy_eV": 0.87, "mean_phonon_energy_meV": 97, "huang_rhys_factor": 9.0, "classical_barrier_to_nonradiative_capture_eV": 7.7, "emission_peak_if_radiative_eV": 5.17, "emission_width_at_300_K_eV": 0.7}}, "structure": {"origin_choice": 2, "cell": {"a": 6.835, "c": 5.971}, "sites": [["Er", "4a", 0, 0.75, 0.125], ["P", "4b", 0, 0.25, 0.375], ["O", "16h", 0, 0.0741, 0.2138]], "relaxed_in": "r²SCAN", "starting_structure": "a measured one from the Crystallography Open Database"}, "ground_state": {"method": "r²SCAN", "program": "our DFT code", "energy_above_hull_meV_per_atom": 0, "magnetic_order_without_4f_moments": "none"}, "notes_on_the_results": {"notes": ["At a charge of +1, it has 8 O at 2.18 to 2.25 Å, where Er had 8 O at 2.28 to 2.35 Å. At a charge of 0, with one unpaired electron and 94% of the atoms' spin on one Hf, it has 8 O at 2.25 to 2.29 Å, where Er had 8 O at 2.28 to 2.35 Å. At a charge of −2, with one unpaired electron and 77% of the atoms' spin on one Hf, it has 4 O at 1.88 to 2.35 Å, where Er had 8 O at 2.28 to 2.35 Å (of which 4 O are now 2.63 to 3.20 Å away), and lies 0.6 Å off the site, and one O atom has moved 1.1 Å away from the defect's site. At a charge of −3, it has 8 O at 1.95 to 2.44 Å, where Er had 8 O at 2.28 to 2.35 Å, and 2 O atoms have moved 1.0 to 1.1 Å off their sites.", "At a charge of 0 the defect can capture a hole from the valence-band top, which frees 6.04 eV. The atoms then move, by 1.3 amu^½ Å in mass-weighted distance, and give 0.87 eV to phonons, so the emission peaks at 5.17 eV. Of that relaxation, 0.43 eV is the correction for the cell's size, mostly for the ions' polarisation beyond it. The motion and its forces are only those within the cell. By the forces that set off that motion, the phonons' mean energy is 97 meV, and so the Huang–Rhys factor is 9.0. That makes the band 0.68 eV wide at half its height in the cold, and 0.70 eV at 300 K. The two states' parabolas cross 7.7 eV up, which is the classical barrier to capture without light. Any error in HSE06's gap passes into these energies. Stiff modes rule the phonons' mean energy, so the Huang–Rhys factor is a lower bound. This isn't the light of a transition within Hf's own d or f shells, which wasn't calculated. The hole is taken from its band's edge, though by this method it first traps itself in this crystal, by 0.52 eV, which would lower the zero-phonon line by as much. In our tests in GaN, this method's emission peaks were 0.15 to 0.9 eV too low.", "The closed shell at a charge of −1 came out unstable beside a stable open one, from whose structure it wasn't started. So a lower form or spin of it may have been missed, and its energy and levels aren't settled.", "These numbers aren't settled, and are only for information. The charges that came out stable are +1, 0, −2 and −3. With the Fermi level at the valence-band top, the formation energy came out at 9.38 eV at a charge of −1. Counted from the valence-band top, the runs put the level (0/−2) at 6.98 eV.", "O₂ is taken as no richer than at 1000 K and 1 bar, and all else is at 0 K. With the Fermi level less than 3.81 eV above the valence-band top, or less than 0.33 eV below the conduction-band bottom, its energy is below zero, so it would form until it had pushed the Fermi level back.", "The size correction reaches 1.9 eV, so the energy at a charge of −3 is less sure. Its structure at a charge of −1 isn't described here, and may differ by bonds that are broken or made. Each charge's spin was chosen at a k-point that splits degenerate levels, and in PBEsol unless another came close there, so a higher one may be the true one. Only the nearest neighbours are listed, so longer bonds may be left out. HSE06 often makes so wide a gap too narrow, by a few tenths of an eV or, in the widest, by over 2 eV, so levels may lie further from one edge or both than is given, and one just inside the true gap may be missed. The edges' error also passes into the formation energies of charged states, and of those with a shallow or localised carrier.", "The remaining notes are on the crystal's structure and ground state.", "Learned potentials relaxed some other structures of this formula and put them higher, and DFT didn't calculate them, so one may still be lower."], "on_the_method": {"known_error": "Twenty donors' levels were 0.15 eV from measured ones on average, but the seven deeper than 0.1 eV were 0.4 off and the worst 1.4; formation energies were 0.5 eV off for Schottky and Frenkel pairs, nearly all in halides, and a like calculation of neutral oxygen vacancies was 0.8 eV off."}}, "run_times": {"this_property": ["Our DFT code, r²SCAN single point (12 atoms, 4×4×4 k-mesh): 5 s on 4 vCPUs (Intel Xeon 6975P-C).", "Our DFT code, HSE06 single point with band energies (12 atoms, 32 k-points, bands at 1 k-point): 18 s on 16 vCPUs (AMD EPYC).", "Our DFT code, r²SCAN single point with band energies (12 atoms, 5×5×5 k-mesh, bands at 4 k-points): 6 s on 4 vCPUs (AMD EPYC).", "Our DFT code, r²SCAN DFPT Γ-point phonons, permittivity and Born charges with their ground state (12 atoms, 4×4×4 k-mesh): 47 s on 16 vCPUs (AMD EPYC).", "pydefect, finite-size charge corrections, 25 runs: 2 to 3 s each on 4 vCPUs (AMD EPYC), summing to 52 s.", "Its runs, timed or not, include those on the perfect crystal, and any on an element, but not those behind its hull of competing phases."]}}